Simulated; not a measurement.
{"formula": "Co2O(PO4)", "space_group": "I4_1/amd", "property": "vacancy", "of": {"defect": "Co vacancy", "charge": 0}, "method": {"name": "r²SCAN+U (U = 2.3 eV on Co) supercell, relaxed in a fixed cell", "program": "dft", "known_error": ""}, "notes": ["The remaining notes are on the crystal's structure and ground state.", "A real form can lie above another if it is made at high pressure or temperature. DFT can also misrank two forms, as r²SCAN puts rutile above anatase, and hcp Co above bcc.", "r²SCAN+U can choose the wrong magnetic order, or give one to a crystal that really has none."], "caution": "Some of these results are doubtful; see the notes after them.", "values": {"formation_energy_with_its_atom_put_in_its_element_eV": null, "element_as": null, "change_of_net_moment_muB": null}, "structure": {"origin_choice": 2, "cell": {"a": 5.371, "c": 12.039}, "sites": [["Co", "8c", 0, 0, 0], ["P", "4b", 0, 0.25, 0.375], ["O", "4a", 0, 0.75, 0.125], ["O", "16h", 0, 0.0098, 0.3059]], "relaxed_in": "r²SCAN+U (U = 2.3 eV on Co)", "starting_structure": "a calculated one from the Materials Project"}, "ground_state": {"method": "r²SCAN+U", "program": "dft", "energy_above_hull_meV_per_atom": 43, "magnetic_order": "antiferromagnetic"}, "notes_on_the_results": {"notes": ["Those differ slightly, which adds to the error of any difference between the runs, and can by itself fail a check.", "Its energy isn't settled. The crystal itself has a lower form, into which the defect lets it relax. With the atom put back, the supercell of 80 atoms relaxes to 11 meV per atom under the crystal, or 0.90 eV in all. There O has moved furthest, by 0.21 Å, and to within 0.1 Å the space group is P-1. In a supercell of 80 atoms that repeats every 10.4 Å, the calculation gave 4.15 eV for the vacancy, against Co's fitted energy. The vacancy is set against the supercell relaxed without it, which lies 0.90 eV under the undistorted crystal. The cell's net moment changed by 3.00 μB. A lone vacancy's energy in this crystal may be very different, so nothing here counts as a value. A learned potential (PET-OMat) gave DFT its first guess.", "The remaining notes are on the crystal's structure and ground state.", "Another structure of this formula, one from the Materials Project in space group C2/c, lies 23 meV per atom below the crystal.", "The crystal comes out as a metal with its U, which suits insulators: a U favours moments, and an order of charges or orbitals that would open a gap can be missed."]}, "run_times": {"this_property": ["The learned potential PET-OMat, relaxations of a supercell with a vacancy (79 atoms, 1 defect position): 59 s on 16 vCPUs (Intel Xeon).", "r²SCAN+U relaxation in a fixed cell, 3 runs (3×3×3 k-mesh, spin-polarised): from 3.4 min (80 atoms, 7 steps) to 14 min (79 atoms, 21 steps) on 16 vCPUs (AMD EPYC), summing to 29 min.", "r²SCAN+U single point, 4 runs (spin-polarised): from 2.6 min (16 atoms, 960 k-points) to 20 min (79 atoms, 192 k-points) on 16 vCPUs (AMD EPYC), summing to 38 min.", "r²SCAN+U single point (16 atoms, 135 k-points, spin-polarised): 28 s on 4 vCPUs (AMD EPYC).", "r²SCAN+U single point (79 atoms, 192 k-points, spin-polarised): 44 min on 32 vCPUs (Intel Xeon).", "Together these used 42 vCPU-hours.", "Its runs, timed or not, include those on the perfect crystal, but not any shared ones behind its element's energy."]}}